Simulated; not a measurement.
{"formula": "ZrPd2Pt5", "space_group": "Fmmm", "property": "plasma frequency and Fermi velocity", "method": {"name": "r²SCAN", "program": "The DFT code and BoltzTraP2 26.3.1", "known_error": "In our tests on 28 metals, its plasma frequencies missed the measured ones by 13% in the median and were mostly too high, most of all in the magnets Fe and FeSn, at 1.7 and 2.6 times the measured."}, "notes": ["BoltzTraP2 interpolated the bands from 1915 irreducible k-points. The sums over the Fermi surface are at 300 K, without spin–orbit coupling. The plasma frequency is Drude's, unscreened. All electrons are taken to have one mean free path λ, which isn't calculated. Correlations that make electrons heavier are left out."], "values": {"plasma_frequency_eV": 3.99, "rms_fermi_velocity_1e5_m_per_s": 3.35, "resistivity_times_mean_free_path_1e-16_ohm_m2": 11.6, "lowest_plasma_frequency_eV": 3.68, "highest_plasma_frequency_eV": 4.45, "resistivity_times_mean_free_path_along_best_axis_1e-16_ohm_m2": 9.7, "resistivity_times_mean_free_path_along_worst_axis_1e-16_ohm_m2": 13.9}, "structure": {"cell": {"a": 5.61, "b": 7.936, "c": 11.296}, "sites": [["Zr", "4a", 0, 0, 0], ["Pd", "8i", 0, 0, 0.2522], ["Pt", "4b", 0, 0, 0.5], ["Pt", "16j", 0.25, 0.25, 0.1256]], "relaxed_in": "r²SCAN", "starting_structure": "a calculated one from the Alexandria database"}, "ground_state": {"method": "r²SCAN", "program": "dft", "energy_above_hull_meV_per_atom": 34, "magnetic_order": "none"}, "notes_on_the_results": {"notes": ["The plasma frequency is 4.45 eV along a, 3.81 along c and 3.68 along b, with a root mean square of 3.99. On their own k-mesh, these sums have 0.85 states per eV and atom at the Fermi level.", "The resistivity times λ is 9.70 × 10⁻¹⁶ Ω m² along a, 12.0 along c and 13.9 along b, with a harmonic mean of 11.6.", "The remaining notes are on the crystal's structure and ground state.", "The crystal lies 34 meV per atom above another structure of this formula, one built by analogy with a form of TaPd₂Pt₅, in space group I4/mmm."]}, "run_times": {"this_property": ["r²SCAN single point with band energies (8 atoms, 384 k-points, bands at 106 k-points): 29 s on 4 vCPUs (Intel Xeon).", "r²SCAN single point with band energies, 7 runs (8 atoms, 384 k-points): from 10 s (bands at 280 k-points) to 24 s (bands at 320 k-points) on 16 vCPUs, summing to 2.0 min.", "BoltzTraP2, band interpolation and Boltzmann transport, 4 runs (8 atoms, 10 bands): from 4 s (280 irreducible k-points) to 23 s (1,915 irreducible k-points) on 4 vCPUs (AMD EPYC), summing to 41 s.", "Together these used 36 vCPU-minutes."]}}